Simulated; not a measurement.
{"formula": "Tl6SeI4", "space_group": "P4/mnc", "property": "the gap in a hybrid made for molecules, with unscreened exchange at long range", "method": {"name": "a long-range corrected hybrid, starting from the crystal as relaxed in r²SCAN+rVV10", "program": "dft", "settings": {"hybrid": "LC-wPBE"}, "run_in": "LC-ωPBE", "as_run": ["The DFT code calculated the crystal as relaxed in r²SCAN+rVV10, with no atom moved, in LC-ωPBE, which has no exact exchange at short range and 100% at long range, on PBE."], "in_general": "CAM-B3LYP (Yanai et al., 2004) and LC-ωPBE (Vydrov and Scuseria, 2006) lack a crystal's screening. Spin–orbit coupling and zero-point motion are left out. Allowing for those, in our tests CAM-B3LYP's gaps were 1 to 3 eV too wide in semiconductors and main-group oxides, and LC-ωPBE's 4 to 5, reaching 5 and 7 with partly filled d shells. CAM-B3LYP was within about 1 eV in alkali halides and alkaline-earth fluorides. The DFT code gives the levels and the moments. Our own scripts find the band edges, taking levels between the k-mesh's points from a like hybrid of shorter range.", "caveats": ["Spin–orbit coupling, which is left out, may narrow this gap. In our tests on 202 insulators with thallium, pooled over methods from PBE and r²SCAN to hybrids and G₀W₀, it took 0.15 eV off the gap in the median, and up to 1.0."]}, "notes": ["The DFT code calculated the crystal as relaxed in r²SCAN+rVV10, with no atom moved, in LC-ωPBE, which has no exact exchange at short range and 100% at long range, on PBE."], "values": {"band_gap_by_LC-ωPBE_in_eV": 5.77}, "structure": {"cell": {"a": 9.126, "c": 9.696}, "sites": [["Tl", "4e", 0, 0, 0.3064], ["Tl", "8h", 0.1106, 0.3181, 0], ["Se", "2a", 0, 0, 0], ["I", "8g", 0.1632, 0.6632, 0.25]], "relaxed_in": "r²SCAN+rVV10", "starting_structure": "a measured one from the Crystallography Open Database"}, "notes_on_the_results": {"notes": ["Band gap (LC-ωPBE): 5.77 eV, direct, at Γ. Spin–orbit coupling, which is left out, may narrow this gap. In our tests on 202 insulators with thallium, pooled over methods from PBE and r²SCAN to hybrids and G₀W₀, it took 0.15 eV off the gap in the median, and up to 1.0. r²SCAN+rVV10's own gap is 1.67 eV, and direct."]}, "run_times": {"this_calculation": ["LC-ωPBE single point (22 atoms, 3×3×3 k-mesh): 7.2 min on 32 vCPUs (Intel Xeon).", "The DFT code, double-range-separated hybrid single point with band energies (22 atoms, 3×3×3 k-mesh, bands at 2 k-points): 3.5 min on 32 vCPUs (Intel Xeon).", "Together these used 5.7 vCPU-hours."]}}